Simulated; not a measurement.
{"material": "amorphous Ti₀.₈Zr₀.₂O₂ on GaAs", "family": "amorphous insulators on silicon, germanium and other cubic channels", "design": {"channel": "GaAs", "host": "Ti", "guest": "Zr", "share": 0.2, "nitrogen": 0}, "what": "one periodic stack of amorphous Ti₀.₈Zr₀.₂O₂ and GaAs(001), with two interfaces", "formula": "Ga48Ti36Zr9As40O102", "method": "A stack is periodic, with two abrupt interfaces on GaAs(001), and has no native oxide, interlayer, hydrogen or fixed charge. Both of the channel's faces end in Ga. The insulator has just enough extra anions to take the electrons of the faces' cut bonds. The insulator was melted and quenched between the faces by the learned potential PET-MAD, with every mass set to 25 u, under restraints that keep the channel whole, its back bonds free of anions, the anions apart and the film unpolarised. Then r²SCAN relaxed it for up to about eight steps at one k-point, with the channel's inner planes held, and lined up the two sides by the potentials at their atoms. The insulator's edges are medians over 6 cells of the glass alone, which PET-MAD quenched and r²SCAN relaxed. They are from PBE0 with 1/ε∞ of exact exchange, in one snapshot of PET-MAD's zero-point and 300 K vibrations. The channel's edges are HSE06's at r²SCAN's lattice, with the valence edge raised as spin–orbit coupling raises r²SCAN's. The code is our DFT code, but for the channel's lattice and spin–orbit shift and the glass's ε∞, which are VASP's.", "check_against_measurements": {"summary": "This method failed its check, against internal photoemission from one group on 12 channels and photoemission from seven groups on silicon. Between channels, a change in the insulator's conduction edge over the channel's valence edge was 0.68 eV off (root mean square), where 0.5 was allowed and predicting no change gives 0.70. A change of insulator was 0.69 eV off for electrons, against 0.64, and 0.87 for holes, against 0.92. Without silica, both were about twice as far off as predicting no change. Against internal photoemission, the conduction edges of insulators other than silica lay 0.5 eV too low on silicon, on average, and 0.5 eV too high on germanium. Barriers for holes were 0.7 eV too high on average, and Al₂O₃'s and HfO₂'s on silicon 0.9 to 2.3 eV too high. Nine of the alloy channels weren't compared, SiGe among them. The channel's gap, which the barrier for electrons subtracts, is unchecked, as are the density, the permittivity and the bonds.", "properties": {}}, "caveats": ["The potential feels no long-range field, and it sets where the ions near the interface end up, and so the interface's dipole. Melting eight pairs again in r²SCAN moved their mean barriers by up to 0.7 eV, and the standard errors leave that out.", "A stack has a gap if r²SCAN gives it over 0.3 eV at its one k-point. The others are averaged in, and the mean is unsound if they are the majority.", "By our own rule, a cell is partly crystallised if its cations' strongest Bragg peak is over half a perfect crystal's. Glassy ones have 0.15 to 0.4 of it, and some lie between.", "The hybrid's gaps of these glasses can miss those of real films by about 2 eV either way. Silica's is 9.9 eV against a measured 8.9 (Afanas'ev and Stesmans, 2000)."], "this_stack": {"electron_barrier_ev": 0.361, "hole_barrier_ev": 3.187, "r2scan_gap_at_one_k_point_ev": 0.756}, "mean_of_all_stacks": {"electron_barrier_ev": 0.721, "hole_barrier_ev": 2.827, "percent_with_a_gap": 100.0}, "partly_crystallised": false, "strongest_bragg_peak_of_the_cations": 0.299, "mean_atom_of_the_channel_faces": {"bonds_to_insulator_anions": 2.188, "bonds_to_insulator_cations": 0.312, "bonds_along_the_face": 0.0, "share_with_under_four_bonds": 0.0}, "largest_force_left_ev_angstrom": 0.213, "quench_ps": 13.8, "structure_from_learned_potential": {"lattice_angstrom": [[11.336, 0.0, 0.0], [0.0, 11.336, 0.0], [0.0, 0.0, 32.819]], "sites_fractional": [["Ga", 0.9777, 0.0074, 0.4327], ["Ga", 0.2442, 0.3007, 0.4343], ["Ga", 0.9647, 0.4879, 0.4342], ["Ga", 0.2763, 0.7659, 0.4334], ["Ga", 0.4671, 0.9977, 0.4356], ["Ga", 0.722, 0.2833, 0.438], ["Ga", 0.4991, 0.4571, 0.4399], ["Ga", 0.7741, 0.777, 0.4306], ["As", 0.1148, 0.3954, 0.3877], ["As", 0.358, 0.1362, 0.3923], ["As", 0.1249, 0.8827, 0.3931], ["As", 0.3791, 0.6166, 0.3928], ["As", 0.6184, 0.3804, 0.3832], ["As", 0.8588, 0.1332, 0.389], ["As", 0.6193, 0.8853, 0.3932], ["As", 0.8721, 0.6304, 0.3883], ["Ga", 0.9965, 0.2466, 0.3471], ["Ga", 0.2467, 0.001, 0.3469], ["Ga", 0.0067, 0.7554, 0.347], ["Ga", 0.2524, 0.5099, 0.3458], ["Ga", 0.4938, 0.2439, 0.3457], ["Ga", 0.7494, 0.0012, 0.3462], ["Ga", 0.4986, 0.7477, 0.3488], ["Ga", 0.7503, 0.5036, 0.3439], ["As", 0.125, 0.125, 0.3022], ["As", 0.375, 0.375, 0.3022], ["As", 0.125, 0.625, 0.3022], ["As", 0.375, 0.875, 0.3022], ["As", 0.625, 0.125, 0.3022], ["As", 0.875, 0.375, 0.3022], ["As", 0.625, 0.625, 0.3022], ["As", 0.875, 0.875, 0.3022], ["Ga", 0.0, 0.0, 0.2591], ["Ga", 0.25, 0.25, 0.2591], ["Ga", 0.0, 0.5, 0.2591], ["Ga", 0.25, 0.75, 0.2591], ["Ga", 0.5, 0.0, 0.2591], ["Ga", 0.75, 0.25, 0.2591], ["Ga", 0.5, 0.5, 0.2591], ["Ga", 0.75, 0.75, 0.2591], ["As", 0.125, 0.375, 0.2159], ["As", 0.375, 0.125, 0.2159], ["As", 0.125, 0.875, 0.2159], ["As", 0.375, 0.625, 0.2159], ["As", 0.625, 0.375, 0.2159], ["As", 0.875, 0.125, 0.2159], ["As", 0.625, 0.875, 0.2159], ["As", 0.875, 0.625, 0.2159], ["Ga", 0.0, 0.25, 0.1727], ["Ga", 0.25, 0.0, 0.1727], ["Ga", 0.0, 0.75, 0.1727], ["Ga", 0.25, 0.5, 0.1727], ["Ga", 0.5, 0.25, 0.1727], ["Ga", 0.75, 0.0, 0.1727], ["Ga", 0.5, 0.75, 0.1727], ["Ga", 0.75, 0.5, 0.1727], ["As", 0.125, 0.125, 0.1295], ["As", 0.375, 0.375, 0.1295], ["As", 0.125, 0.625, 0.1295], ["As", 0.375, 0.875, 0.1295], ["As", 0.625, 0.125, 0.1295], ["As", 0.875, 0.375, 0.1295], ["As", 0.625, 0.625, 0.1295], ["As", 0.875, 0.875, 0.1295], ["Ga", 0.9999, 0.9997, 0.0863], ["Ga", 0.2548, 0.2468, 0.0854], ["Ga", 0.9955, 0.503, 0.0882], ["Ga", 0.2485, 0.7534, 0.0856], ["Ga", 0.4977, 0.0027, 0.0885], ["Ga", 0.7496, 0.2492, 0.087], ["Ga", 0.4972, 0.5027, 0.0859], ["Ga", 0.7494, 0.7501, 0.085], ["As", 0.1216, 0.3734, 0.0473], ["As", 0.3906, 0.1259, 0.0412], ["As", 0.1276, 0.8826, 0.0421], ["As", 0.3767, 0.631, 0.0414], ["As", 0.6282, 0.3784, 0.0439], ["As", 0.8725, 0.124, 0.0436], ["As", 0.6164, 0.8852, 0.0439], ["As", 0.889, 0.6374, 0.0449], ["Ga", 0.9919, 0.2595, 0.0031], ["Ga", 0.2797, 0.9834, 0.9989], ["Ga", 0.0192, 0.766, 0.99], ["Ga", 0.2155, 0.5275, 0.0081], ["Ga", 0.5374, 0.2405, 0.9975], ["Ga", 0.7237, 0.0284, 0.0008], ["Ga", 0.4869, 0.7723, 0.9974], ["Ga", 0.7821, 0.4886, 0.0091], ["O", 0.8736, 0.2965, 0.6271], ["O", 0.934, 0.7763, 0.7654], ["O", 0.0492, 0.162, 0.9638], ["O", 0.221, 0.6764, 0.9113], ["O", 0.0991, 0.6237, 0.9811], ["Zr", 0.8174, 0.3313, 0.8391], ["O", 0.168, 0.5269, 0.6736], ["O", 0.9272, 0.9784, 0.5426], ["O", 0.7751, 0.8618, 0.5967], ["O", 0.8855, 0.5554, 0.5806], ["O", 0.3384, 0.0791, 0.7303], ["Ti", 0.905, 0.2387, 0.489], ["O", 0.5165, 0.3288, 0.5555], ["Ti", 0.5104, 0.9386, 0.8702], ["O", 0.873, 0.5092, 0.801], ["O", 0.3299, 0.2624, 0.6717], ["Ti", 0.7448, 0.2385, 0.7345], ["O", 0.3785, 0.9277, 0.5481], ["O", 0.378, 0.3568, 0.4604], ["Ti", 0.249, 0.8266, 0.9236], ["O", 0.9985, 0.0601, 0.7843], ["O", 0.3631, 0.0249, 0.6342], ["O", 0.1168, 0.0027, 0.7049], ["Ti", 0.4664, 0.7008, 0.6266], ["Ti", 0.8448, 0.6472, 0.7653], ["O", 0.3863, 0.9881, 0.8237], ["O", 0.7661, 0.6772, 0.6478], ["O", 0.508, 0.0714, 0.4865], ["O", 0.8898, 0.9099, 0.8353], ["O", 0.0834, 0.1345, 0.8663], ["O", 0.5665, 0.8234, 0.6326], ["O", 0.8246, 0.7529, 0.8904], ["O", 0.2652, 0.2408, 0.7936], ["Zr", 0.8948, 0.6149, 0.8594], ["O", 0.3179, 0.4146, 0.6028], ["Ti", 0.9558, 0.0578, 0.8369], ["O", 0.5065, 0.1666, 0.7902], ["Ti", 0.1155, 0.6215, 0.7132], ["O", 0.9889, 0.7845, 0.6267], ["O", 0.7168, 0.2886, 0.7899], ["O", 0.3053, 0.721, 0.8281], ["Ti", 0.2589, 0.8901, 0.5071], ["Ti", 0.1378, 0.5419, 0.9272], ["O", 0.1378, 0.2858, 0.477], ["O", 0.9762, 0.5638, 0.7351], ["O", 0.9003, 0.0425, 0.9038], ["O", 0.1048, 0.8747, 0.951], ["O", 0.5823, 0.0262, 0.573], ["Ti", 0.0333, 0.8983, 0.6637], ["Ti", 0.2022, 0.6109, 0.8149], ["O", 0.3948, 0.4059, 0.7352], ["Zr", 0.1644, 0.2951, 0.8517], ["O", 0.1547, 0.9686, 0.6301], ["O", 0.0758, 0.4, 0.5993], ["Ti", 0.0442, 0.0065, 0.5782], ["Ti", 0.4723, 0.4303, 0.5948], ["O", 0.18, 0.8954, 0.7901], ["O", 0.5976, 0.3445, 0.4709], ["O", 0.2665, 0.0525, 0.9449], ["Ti", 0.739, 0.8027, 0.9403], ["O", 0.3151, 0.1983, 0.5224], ["O", 0.7875, 0.4775, 0.8737], ["O", 0.8754, 0.355, 0.4482], ["O", 0.2029, 0.0181, 0.4826], ["O", 0.7321, 0.5121, 0.9554], ["Ti", 0.654, 0.9472, 0.6146], ["O", 0.607, 0.2676, 0.7101], ["O", 0.4369, 0.2584, 0.9547], ["Zr", 0.2501, 0.0923, 0.6749], ["O", 0.9902, 0.3259, 0.8177], ["Zr", 0.1937, 0.3783, 0.6422], ["Ti", 0.9439, 0.1802, 0.6548], ["Ti", 0.7515, 0.8398, 0.8454], ["Ti", 0.6512, 0.1366, 0.8118], ["Ti", 0.4687, 0.3312, 0.6918], ["O", 0.1675, 0.9114, 0.8787], ["O", 0.2386, 0.462, 0.9575], ["O", 0.0963, 0.1439, 0.5609], ["Ti", 0.3628, 0.1098, 0.7826], ["O", 0.4974, 0.5894, 0.5875], ["O", 0.8327, 0.2823, 0.9057], ["O", 0.3515, 0.8463, 0.9735], ["O", 0.7238, 0.6293, 0.7311], ["O", 0.8979, 0.3803, 0.9822], ["O", 0.6902, 0.0329, 0.6593], ["Ti", 0.5438, 0.9491, 0.5271], ["O", 0.6995, 0.9424, 0.5081], ["O", 0.7271, 0.9662, 0.9481], ["O", 0.7639, 0.1815, 0.4816], ["O", 0.2071, 0.7565, 0.4848], ["O", 0.0602, 0.6359, 0.8369], ["O", 0.2451, 0.4516, 0.8203], ["O", 0.5214, 0.405, 0.6478], ["Ti", 0.8585, 0.7223, 0.6045], ["Ti", 0.3798, 0.154, 0.9204], ["Ti", 0.9753, 0.4126, 0.7646], ["O", 0.6686, 0.1674, 0.9713], ["O", 0.9977, 0.1086, 0.4775], ["O", 0.7689, 0.7034, 0.8168], ["Ti", 0.2963, 0.9184, 0.5988], ["O", 0.6445, 0.2116, 0.8627], ["O", 0.5105, 0.6473, 0.6767], ["Zr", 0.7384, 0.1312, 0.9105], ["O", 0.3808, 0.8566, 0.8876], ["O", 0.9605, 0.5549, 0.9165], ["O", 0.6723, 0.8546, 0.7129], ["O", 0.1641, 0.9051, 0.5579], ["O", 0.7172, 0.083, 0.7548], ["Ti", 0.852, 0.5976, 0.5219], ["O", 0.7472, 0.712, 0.4833], ["O", 0.8703, 0.3487, 0.7341], ["O", 0.8259, 0.1445, 0.8366], ["O", 0.0982, 0.7774, 0.7014], ["O", 0.3243, 0.7737, 0.6194], ["O", 0.6276, 0.8399, 0.8871], ["O", 0.8502, 0.1527, 0.6988], ["O", 0.5512, 0.786, 0.5332], ["O", 0.611, 0.7389, 0.9641], ["O", 0.8669, 0.7857, 0.9718], ["Zr", 0.04, 0.9159, 0.7534], ["O", 0.9584, 0.5532, 0.4855], ["Ti", 0.2665, 0.8775, 0.8355], ["O", 0.7018, 0.5429, 0.5316], ["Ti", 0.2648, 0.3919, 0.7666], ["O", 0.8879, 0.8813, 0.4565], ["Ti", 0.1677, 0.1591, 0.5086], ["O", 0.1238, 0.3714, 0.7435], ["O", 0.3061, 0.2269, 0.8802], ["O", 0.6419, 0.9754, 0.8296], ["O", 0.9521, 0.0376, 0.6289], ["O", 0.9078, 0.3211, 0.5379], ["Ti", 0.7568, 0.9893, 0.7071], ["Ti", 0.6052, 0.6529, 0.5088], ["O", 0.8848, 0.7447, 0.5439], ["Ti", 0.659, 0.7094, 0.6879], ["Zr", 0.0688, 0.042, 0.923], ["Ti", 0.8391, 0.8796, 0.512], ["O", 0.3845, 0.8754, 0.4602], ["O", 0.9064, 0.9219, 0.701], ["O", 0.5147, 0.0614, 0.9047], ["O", 0.5111, 0.5878, 0.4731], ["Ti", 0.8464, 0.4395, 0.9298], ["O", 0.2099, 0.5922, 0.7588], ["O", 0.1228, 0.4137, 0.8906], ["Ti", 0.9257, 0.3947, 0.5855], ["Zr", 0.4752, 0.2494, 0.5039], ["O", 0.107, 0.2178, 0.6601]]}, "structure_after_r2scan": {"lattice_angstrom": [[11.336, 0.0, 0.0], [0.0, 11.336, 0.0], [0.0, 0.0, 32.819]], "sites_fractional": [["Ga", 0.9839, 0.9968, 0.4318], ["Ga", 0.2577, 0.2958, 0.4329], ["Ga", 0.9751, 0.4766, 0.4284], ["Ga", 0.2797, 0.7621, 0.4293], ["Ga", 0.4778, 0.9907, 0.4335], ["Ga", 0.7332, 0.2693, 0.4341], ["Ga", 0.5139, 0.4497, 0.441], ["Ga", 0.7773, 0.7678, 0.4338], ["As", 0.125, 0.3861, 0.3854], ["As", 0.3651, 0.1324, 0.3922], ["As", 0.1284, 0.879, 0.3912], ["As", 0.3853, 0.6112, 0.393], ["As", 0.6244, 0.3784, 0.3824], ["As", 0.8618, 0.1238, 0.3882], ["As", 0.6264, 0.8773, 0.3933], ["As", 0.874, 0.6272, 0.388], ["Ga", 0.9965, 0.2443, 0.3467], ["Ga", 0.2486, 0.0021, 0.3463], ["Ga", 0.0057, 0.7539, 0.3464], ["Ga", 0.2559, 0.5101, 0.345], ["Ga", 0.4954, 0.2454, 0.3455], ["Ga", 0.7478, 0.9972, 0.3454], ["Ga", 0.4998, 0.7456, 0.3487], ["Ga", 0.7516, 0.505, 0.3434], ["As", 0.125, 0.125, 0.3022], ["As", 0.375, 0.375, 0.3022], ["As", 0.125, 0.625, 0.3022], ["As", 0.375, 0.875, 0.3022], ["As", 0.625, 0.125, 0.3022], ["As", 0.875, 0.375, 0.3022], ["As", 0.625, 0.625, 0.3022], ["As", 0.875, 0.875, 0.3022], ["Ga", 0.0, 0.0, 0.2591], ["Ga", 0.25, 0.25, 0.2591], ["Ga", 0.0, 0.5, 0.2591], ["Ga", 0.25, 0.75, 0.2591], ["Ga", 0.5, 0.0, 0.2591], ["Ga", 0.75, 0.25, 0.2591], ["Ga", 0.5, 0.5, 0.2591], ["Ga", 0.75, 0.75, 0.2591], ["As", 0.125, 0.375, 0.2159], ["As", 0.375, 0.125, 0.2159], ["As", 0.125, 0.875, 0.2159], ["As", 0.375, 0.625, 0.2159], ["As", 0.625, 0.375, 0.2159], ["As", 0.875, 0.125, 0.2159], ["As", 0.625, 0.875, 0.2159], ["As", 0.875, 0.625, 0.2159], ["Ga", 0.0, 0.25, 0.1727], ["Ga", 0.25, 0.0, 0.1727], ["Ga", 0.0, 0.75, 0.1727], ["Ga", 0.25, 0.5, 0.1727], ["Ga", 0.5, 0.25, 0.1727], ["Ga", 0.75, 0.0, 0.1727], ["Ga", 0.5, 0.75, 0.1727], ["Ga", 0.75, 0.5, 0.1727], ["As", 0.125, 0.125, 0.1295], ["As", 0.375, 0.375, 0.1295], ["As", 0.125, 0.625, 0.1295], ["As", 0.375, 0.875, 0.1295], ["As", 0.625, 0.125, 0.1295], ["As", 0.875, 0.375, 0.1295], ["As", 0.625, 0.625, 0.1295], ["As", 0.875, 0.875, 0.1295], ["Ga", 0.0047, 0.9958, 0.0858], ["Ga", 0.257, 0.2438, 0.085], ["Ga", 0.0013, 0.4968, 0.0886], ["Ga", 0.2508, 0.752, 0.0845], ["Ga", 0.4958, 0.0033, 0.087], ["Ga", 0.7493, 0.2501, 0.0876], ["Ga", 0.4982, 0.5025, 0.0848], ["Ga", 0.7469, 0.7518, 0.0864], ["As", 0.1269, 0.3723, 0.0458], ["As", 0.3837, 0.1202, 0.0373], ["As", 0.1259, 0.8742, 0.039], ["As", 0.3805, 0.632, 0.0383], ["As", 0.6263, 0.3724, 0.0422], ["As", 0.8765, 0.1261, 0.0454], ["As", 0.6183, 0.882, 0.0435], ["As", 0.874, 0.6202, 0.0471], ["Ga", 0.9905, 0.2619, 0.0036], ["Ga", 0.2718, 0.9788, 0.9909], ["Ga", 0.0027, 0.7271, 0.0013], ["Ga", 0.2233, 0.5212, 0.005], ["Ga", 0.5376, 0.2308, 0.996], ["Ga", 0.7318, 0.0246, 0.0043], ["Ga", 0.4946, 0.7748, 0.9938], ["Ga", 0.7752, 0.4782, 0.004], ["O", 0.8975, 0.2893, 0.6234], ["O", 0.9247, 0.7829, 0.758], ["O", 0.0431, 0.167, 0.9626], ["O", 0.2237, 0.6819, 0.9123], ["O", 0.1004, 0.6113, 0.9801], ["Zr", 0.827, 0.293, 0.8388], ["O", 0.1667, 0.51, 0.6647], ["O", 0.9445, 0.9743, 0.537], ["O", 0.8019, 0.8473, 0.5813], ["O", 0.9179, 0.5487, 0.5765], ["O", 0.3613, 0.0946, 0.7234], ["Ti", 0.9165, 0.2325, 0.4855], ["O", 0.5285, 0.3087, 0.5554], ["Ti", 0.5239, 0.9489, 0.8678], ["O", 0.8789, 0.5204, 0.7939], ["O", 0.35, 0.2503, 0.6594], ["Ti", 0.7597, 0.2346, 0.7315], ["O", 0.3969, 0.9209, 0.542], ["O", 0.3907, 0.3506, 0.4601], ["Ti", 0.2618, 0.8301, 0.9184], ["O", 0.0748, 0.0118, 0.7895], ["O", 0.3857, 0.0133, 0.6287], ["O", 0.1513, 0.9794, 0.7015], ["Ti", 0.5155, 0.7097, 0.6019], ["Ti", 0.842, 0.6492, 0.7582], ["O", 0.3524, 0.9862, 0.8083], ["O", 0.8012, 0.6801, 0.6394], ["O", 0.522, 0.0616, 0.4845], ["O", 0.8857, 0.902, 0.8306], ["O", 0.0962, 0.1461, 0.8637], ["O", 0.6051, 0.8305, 0.6277], ["O", 0.8106, 0.7344, 0.885], ["O", 0.2739, 0.2504, 0.7873], ["Zr", 0.8972, 0.602, 0.8533], ["O", 0.3411, 0.4279, 0.5988], ["Ti", 0.9852, 0.0372, 0.8351], ["O", 0.5197, 0.1515, 0.7911], ["Ti", 0.1265, 0.6035, 0.7065], ["O", 0.0214, 0.7869, 0.6177], ["O", 0.7235, 0.2691, 0.7877], ["O", 0.3137, 0.7042, 0.8324], ["Ti", 0.2707, 0.8838, 0.5019], ["Ti", 0.1407, 0.5418, 0.9247], ["O", 0.1503, 0.2812, 0.4752], ["O", 0.9859, 0.5682, 0.7312], ["O", 0.9193, 0.0357, 0.8965], ["O", 0.1451, 0.9064, 0.9484], ["O", 0.6084, 0.0249, 0.5683], ["Ti", 0.0604, 0.8919, 0.659], ["Ti", 0.2018, 0.6286, 0.8058], ["O", 0.3998, 0.3947, 0.7255], ["Zr", 0.1748, 0.307, 0.8451], ["O", 0.1776, 0.9625, 0.6253], ["O", 0.1041, 0.3768, 0.5889], ["Ti", 0.0613, 0.9968, 0.574], ["Ti", 0.4956, 0.4205, 0.5916], ["O", 0.1776, 0.795, 0.7844], ["O", 0.6111, 0.3294, 0.4691], ["O", 0.2757, 0.0851, 0.9408], ["Ti", 0.7551, 0.797, 0.938], ["O", 0.3278, 0.1858, 0.5196], ["O", 0.8036, 0.454, 0.8668], ["O", 0.8845, 0.3459, 0.4443], ["O", 0.2151, 0.0122, 0.4772], ["O", 0.7324, 0.5037, 0.9494], ["Ti", 0.6947, 0.9437, 0.6061], ["O", 0.6206, 0.2525, 0.707], ["O", 0.4575, 0.2772, 0.9505], ["Zr", 0.2712, 0.0835, 0.6687], ["O", 0.9948, 0.3349, 0.8136], ["Zr", 0.2148, 0.3681, 0.6341], ["Ti", 0.9636, 0.1728, 0.6518], ["Ti", 0.7529, 0.8326, 0.8408], ["Ti", 0.6663, 0.1045, 0.8015], ["Ti", 0.4824, 0.3147, 0.6861], ["O", 0.1693, 0.9049, 0.8704], ["O", 0.2427, 0.4591, 0.9535], ["O", 0.1103, 0.1348, 0.5574], ["Ti", 0.368, 0.1204, 0.7766], ["O", 0.5354, 0.5675, 0.5701], ["O", 0.8357, 0.2648, 0.9053], ["O", 0.367, 0.8549, 0.9665], ["O", 0.7307, 0.6237, 0.7201], ["O", 0.8968, 0.3782, 0.9796], ["O", 0.7353, 0.0283, 0.6506], ["Ti", 0.5625, 0.9411, 0.5251], ["O", 0.7049, 0.9175, 0.5021], ["O", 0.7709, 0.9589, 0.9538], ["O", 0.778, 0.171, 0.4802], ["O", 0.2126, 0.7521, 0.481], ["O", 0.0635, 0.631, 0.8338], ["O", 0.2406, 0.4612, 0.8115], ["O", 0.5447, 0.3914, 0.6446], ["Ti", 0.8972, 0.7136, 0.5959], ["Ti", 0.3873, 0.1806, 0.9161], ["Ti", 0.9771, 0.4166, 0.7621], ["O", 0.6659, 0.1484, 0.9711], ["O", 0.0117, 0.1051, 0.4734], ["O", 0.7664, 0.6994, 0.8102], ["Ti", 0.319, 0.9106, 0.5927], ["O", 0.6977, 0.1553, 0.8564], ["O", 0.5513, 0.6348, 0.6507], ["Zr", 0.7562, 0.1045, 0.9136], ["O", 0.3906, 0.8662, 0.8785], ["O", 0.9621, 0.5458, 0.9119], ["O", 0.6962, 0.8504, 0.7032], ["O", 0.1837, 0.8981, 0.5539], ["O", 0.7317, 0.068, 0.7492], ["Ti", 0.8753, 0.5865, 0.5161], ["O", 0.7594, 0.6977, 0.4869], ["O", 0.8679, 0.3567, 0.7306], ["O", 0.8814, 0.1317, 0.8149], ["O", 0.1103, 0.7597, 0.695], ["O", 0.3661, 0.7634, 0.6064], ["O", 0.6574, 0.889, 0.8903], ["O", 0.874, 0.1517, 0.6977], ["O", 0.5741, 0.7714, 0.5463], ["O", 0.6188, 0.7441, 0.9591], ["O", 0.8825, 0.757, 0.9652], ["Zr", 0.0632, 0.8868, 0.7481], ["O", 0.9775, 0.5425, 0.4794], ["Ti", 0.2653, 0.8634, 0.8289], ["O", 0.7323, 0.5174, 0.5287], ["Ti", 0.2679, 0.4042, 0.7585], ["O", 0.8965, 0.8707, 0.457], ["Ti", 0.1798, 0.1516, 0.5049], ["O", 0.1247, 0.3761, 0.7378], ["O", 0.3213, 0.2505, 0.8733], ["O", 0.6268, 0.9457, 0.8192], ["O", 0.9736, 0.0307, 0.6246], ["O", 0.9219, 0.3188, 0.534], ["Ti", 0.7822, 0.98, 0.7009], ["Ti", 0.6183, 0.6247, 0.5174], ["O", 0.9302, 0.7312, 0.5367], ["Ti", 0.68, 0.7056, 0.6743], ["Zr", 0.0878, 0.0612, 0.9208], ["Ti", 0.8526, 0.8653, 0.5131], ["O", 0.3933, 0.8666, 0.4562], ["O", 0.9348, 0.9204, 0.6956], ["O", 0.5102, 0.0784, 0.8982], ["O", 0.5317, 0.575, 0.4771], ["Ti", 0.8494, 0.4302, 0.9256], ["O", 0.2347, 0.5824, 0.7483], ["O", 0.1335, 0.4203, 0.8855], ["Ti", 0.9505, 0.386, 0.5812], ["Zr", 0.4881, 0.2378, 0.5018], ["O", 0.126, 0.2064, 0.6566]]}, "definitions": "The barrier for holes is the channel's valence edge less the insulator's, and that for electrons is the insulator's conduction edge less the channel's. By our own rule, the glass's valence edge passes over one filled level for every 20 anions, which in oxides usually puts it 0.2 to 0.7 eV under the highest, and with nitrogen can put it further. Its conduction edge passes over up to as many empty levels that are spread over fewer than ten atoms.", "run_times": ["r²SCAN and HSE06 on the channel's crystal in our DFT code (8 atoms): 46 s on 16 vCPUs (Intel Xeon).", "melt, quench and vibrations of the glass with PET-MAD, 6 runs (105 atoms): 916 to 2,461 s each on 4 vCPUs (AMD EPYC, Intel Xeon).", "r²SCAN relaxation of the glass in our DFT code, 6 runs (105 atoms): 199 to 940 s each on 16 vCPUs (AMD EPYC, Intel Xeon).", "levels of the glass in our DFT code, once with HSE06 and twice with dielectric-dependent PBE0, 6 runs (105 atoms): 274 to 733 s each on 16 vCPUs (AMD EPYC, Intel Xeon).", "melt and quench of the insulator on the channel with PET-MAD, 10 runs (235 atoms): 598 to 2,184 s each on 16 vCPUs (AMD EPYC, Intel Xeon).", "r²SCAN relaxation of the stack in our DFT code, 10 runs (235 atoms): 234 to 492 s each on 16 vCPUs (AMD EPYC, Intel Xeon)."]}